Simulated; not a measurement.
{"formula": "Ca2ZnPN", "space_group": "P2_1/m", "property": "band gap", "method": {"name": "HSE06, without phonons or spin–orbit coupling, but for the values that name the coupling", "program": "dft", "known_error": "In our tests on 150 semiconductors to which it gave 1 to 4 eV, HSE06 missed the measured gap by 0.3 eV on average, and was up to about 1 eV too narrow in ionic ones."}, "notes": ["HSE06's band edges were sought on its k-mesh, at points where the ground state's bands lie at or near their edges, and where its own levels pointed to a narrower gap. So a place that symmetry doesn't fix is usually taken from those bands, and is only rough.", "Coordinates of k are in the reciprocal axes of the conventional cell."], "values": {"band_gap_eV": 1.69, "gap_type": "indirect", "valence_top_at": "Γ", "conduction_bottom_at": "near k = (0.32, 0.5, −0.22)", "least_direct_gap_eV": 2.14, "least_direct_gap_at": "Γ", "band_gap_with_spin_orbit_eV": 1.68}, "structure": {"cell": {"a": 6.582, "b": 3.768, "c": 7.902, "beta": 107.37}, "sites": [["Ca", "2e", 0.1739, 0.25, 0.3755], ["Ca", "2e", 0.194, 0.25, 0.9657], ["Zn", "2e", 0.5264, 0.25, 0.7457], ["P", "2e", 0.6902, 0.25, 0.3029], ["N", "2e", 0.8301, 0.25, 0.8271]], "relaxed_in": "r²SCAN", "starting_structure": "a calculated one from the Alexandria database"}, "ground_state": {"method": "r²SCAN", "program": "dft", "energy_above_hull_meV_per_atom": 16, "band_gap_eV": 1.18, "magnetic_order": "none"}, "notes_on_the_results": {"notes": ["The gap with spin–orbit coupling is HSE06's, less the 0.01 eV that the coupling takes from the gap in r²SCAN on this structure."]}, "run_times": {"this_property": ["HSE06 single point with band energies (10 atoms, 80 k-points, bands at 8 k-points): 31 s on 16 vCPUs (AMD EPYC).", "r²SCAN+SOC single point with band energies (10 atoms, 50 k-points, with a search for the band edges over many further k-points): 14 s on 16 vCPUs (AMD EPYC).", "Together these used 12 vCPU-minutes.", "Of these, the runs added for a study of the band edges with spin–orbit coupling (methods run: r²SCAN+SOC) used 3.7 vCPU-minutes.", "A calculation may also rest on runs that weren't added for it."]}}